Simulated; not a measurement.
{"formula": "YTeO3(NO3)", "space_group": "Cmce", "property": "electric field gradients and quadrupole couplings", "method": {"name": "r²SCAN+rVV10", "program": "dft", "known_error": "In our tests on 74 crystals, 83 quadrupole couplings of various elements lay typically 10% from the measured ones, and within 25% four times in five, though small ones can be far off."}, "notes": ["The gradients are for atoms at rest. Vzz is the tensor's principal value of largest size. A coupling is the size of eQVzz/h, for the isotope's tabulated quadrupole moment Q (Stone, IAEA, INDC(NDS)-0833, 2021). A site's number counts its element's sites in the structure's order.", "Spin–orbit coupling is left out, which can move the gradients at and beside Te. In our tests it moved some heavy elements' by next to nothing, and Bi's in Bi₂Se₃ by over half.", "The remaining notes are on the crystal's structure and ground state.", "The gap in r²SCAN+rVV10 is typically 20 to 30% too narrow, by our tests."], "values": {"sites": {"Y": {"Vzz_1e21_V_per_m2": 10.1, "asymmetry": 0.37}, "N": {"Vzz_1e21_V_per_m2": 1.06, "asymmetry": 0.21, "Vzz_axis": "towards a neighbouring O", "isotope": "14N", "quadrupole_coupling_size_MHz": 0.526, "highest_NQR_line_MHz": 0.423}, "Te": {"Vzz_1e21_V_per_m2": -50.7, "asymmetry": 0.31}, "O1": {"Vzz_1e21_V_per_m2": -21.3, "asymmetry": 0.8, "isotope": "17O", "quadrupole_coupling_size_MHz": 13.2, "highest_NQR_line_MHz": 3.61}, "O2": {"Vzz_1e21_V_per_m2": 21.1, "asymmetry": 0.78, "isotope": "17O", "quadrupole_coupling_size_MHz": 13.0, "highest_NQR_line_MHz": 3.58}, "O3": {"Vzz_1e21_V_per_m2": 9.07, "asymmetry": 0.58, "isotope": "17O", "quadrupole_coupling_size_MHz": 5.62, "highest_NQR_line_MHz": 1.59}, "O4": {"Vzz_1e21_V_per_m2": 22.2, "asymmetry": 0.39, "isotope": "17O", "quadrupole_coupling_size_MHz": 13.7, "highest_NQR_line_MHz": 4.01}, "O5": {"Vzz_1e21_V_per_m2": 10.6, "asymmetry": 0.16, "isotope": "17O", "quadrupole_coupling_size_MHz": 6.54, "highest_NQR_line_MHz": 1.95}}}, "structure": {"cell": {"a": 7.671, "b": 15.312, "c": 8.726}, "sites": [["Y", "8f", 0, 0.227, 0.0066], ["N", "8f", 0, 0.1015, 0.2616], ["Te", "8e", 0.25, 0.3952, 0.25], ["O", "8f", 0, 0.053, 0.3714], ["O", "8f", 0, 0.0761, 0.1249], ["O", "8f", 0, 0.1335, 0.8044], ["O", "8f", 0, 0.1859, 0.2783], ["O", "16g", 0.219, 0.1817, 0.5819]], "relaxed_in": "r²SCAN+rVV10", "starting_structure": "a calculated one from the Open Quantum Materials Database"}, "ground_state": {"method": "r²SCAN+rVV10", "program": "dft", "energy_above_hull_meV_per_atom": 20, "magnetic_order": "none"}, "notes_on_the_results": {"notes": ["By Löwdin's projections, N's p orbital along the axis of Vzz holds 0.98 electrons, and the two across it 1.07 each on average. These counts move charge from anions to cations, so they compare only between sites with like neighbours, and to about 0.03 electron. In our tests an imbalance of under 0.2 electron followed the gradient poorly."]}, "run_times": {"this_property": ["r²SCAN+rVV10 single point with electric field gradients (36 atoms, 90 k-points): 19 s on 16 vCPUs (AMD EPYC).", "r²SCAN+rVV10 single point (36 atoms, 90 k-points): 35 s on 16 vCPUs (AMD EPYC).", "Together these used 14 vCPU-minutes."]}}